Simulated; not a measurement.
{"formula": "Y8BTe4Se3", "space_group": "R-3m", "property": "orbital make-up of the electronic states", "method": {"name": "r²SCAN+rVV10, with Löwdin's projections of the states", "program": "our DFT code", "known_error": "In our tests on 61 crystals, our DFT code and VASP agreed within 0.05 eV on a centre and 1 point on a share nine times in ten, but another choice of orbitals often changes a share by 10 to 60% of itself, and typically moves a centre by 0.1 eV, or by 0.3 for an early metal's d and 0.7 for a metal's p."}, "notes": ["Our DFT code projects the states on free atoms' orbitals, made orthogonal by Löwdin's method, and our own script averages over energy, so counts and shares are approximate.", "A shell's centre is the mean energy of the middle 80% of its filled states, over all its element's atoms, and its marks are the means around their 10% and 90% points. Its count includes its share of the bonds, so a formally empty shell has one too.", "Energies are from the Fermi level, and states are counted down to −17 eV. A shell may have gaps between its marks, so its centre is a mean and needn't be a level. Weight in a distant band can pull a mark far out, and the centre too.", "Densities of states are of both spins, and are converged to about 5%, except beside narrow peaks and in dips. Those at the Fermi level are averaged over about 0.1 eV, so beside a steep edge they take in its tail.", "The rest of the states lies in shells that aren't named, such as most elements' outer s, or in no orbital, as between the atoms. Most metals' empty p shells aren't projected on, so their neighbours' counts and shares take in part of that weight.", "The d shell of Y is wide enough to take in part of the neighbours' states, so its weight in the filled states and at the Fermi level can be too high.", "These states are calculated without spin–orbit coupling, which would split Se 4p and Te 5p."], "structure": {"cell": {"a": 8.275, "c": 20.935}, "sites": [["Y", "6c", 0, 0, 0.2598], ["Y", "18h", 0.152, 0.848, 0.0692], ["B", "3a", 0, 0, 0], ["Te", "3b", 0, 0, 0.5], ["Te", "9d", 0.5, 0, 0.5], ["Se", "9e", 0.5, 0, 0]], "relaxed_in": "r²SCAN+rVV10", "starting_structure": "a calculated one from the Alexandria database"}, "values": {"filled_shells": {"Y 4d": {"electrons_per_atom": 2.1, "centre_eV": -3.26, "lower_mark_eV": null, "upper_mark_eV": -0.4}, "B 2p": {"electrons_per_atom": 2.7, "centre_eV": -1.61, "lower_mark_eV": -2.3, "upper_mark_eV": -1.2}, "Te 5s": {"electrons_per_atom": 1.6, "centre_eV": -12.43, "lower_mark_eV": -12.9, "upper_mark_eV": -11.5}, "Te 5p": {"electrons_per_atom": 4.6, "centre_eV": -4.01, "lower_mark_eV": -5.5, "upper_mark_eV": -2.6}, "Se 4p": {"electrons_per_atom": 4.6, "centre_eV": -5.11, "lower_mark_eV": -6.0, "upper_mark_eV": -3.9}}, "states_at_the_fermi_level_per_eV_per_atom": 0.34, "mean_states_per_eV_per_atom_in_ranges_from_the_fermi_level": {"−1.5 to 0 eV": 0.28, "−0.3 to 0 eV": 0.34, "0 to 0.3 eV": 0.33, "0 to 1.5 eV": 0.55}, "shares_at_the_fermi_level_percent": {"Y 4d": 85, "Te 5p": 5, "Se 4p": 3, "B 2p": 1, "the rest": 6}, "states_at_the_fermi_level_per_eV_per_atom_of_its_element": {"Y 4d": 0.57, "B 2p": 0.072, "Te 5s": 0.003, "Te 5p": 0.071, "Se 4p": 0.048}}, "ground_state": {"method": "r²SCAN+rVV10", "program": "our DFT code", "energy_above_hull_meV_per_atom": 5, "magnetic_order": "none"}, "notes_on_the_results": {"notes": ["Part of Y 4d lies far down, among the s bands, which pull its lower mark down to −8.9 eV, so that isn't given as a value.", "Within 1.5 eV of the Fermi level the density of states, per eV and atom and averaged over about 0.1 eV, is highest (0.90) at +1.40 eV. Within 1.5 eV of the Fermi level it is lowest (0.098) at −1.20 eV."]}, "run_times": {"this_property": ["Our DFT code, r²SCAN+rVV10 single point with density of states (16 atoms, 6×6×6 k-mesh, 10×10×10 k-mesh for the density of states): 44 s on 16 vCPUs (AMD EPYC)."]}}